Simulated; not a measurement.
{"formula": "CaMg2Ag", "space_group": "P4/nmm", "property": "plasma frequency and Fermi velocity", "method": {"name": "r²SCAN", "program": "The DFT code and BoltzTraP2 26.3.1", "known_error": "In our tests on 28 metals, its plasma frequencies missed the measured ones by 13% in the median and were mostly too high, most of all in the magnets Fe and FeSn, at 1.7 and 2.6 times the measured."}, "notes": ["BoltzTraP2 interpolated the bands from 654 irreducible k-points. The sums over the Fermi surface are at 300 K, without spin–orbit coupling. The plasma frequency is Drude's, unscreened. All electrons are taken to have one mean free path λ, which isn't calculated. Correlations that make electrons heavier are left out."], "caution": "The crystal's structure or ground state is in some doubt; see the notes after the results.", "structure": {"origin_choice": 2, "cell": {"a": 4.232, "c": 11.217}, "sites": [["Ca", "2c", 0.25, 0.25, 0.2587], ["Mg", "2a", 0.75, 0.25, 0], ["Mg", "2c", 0.25, 0.25, 0.5711], ["Ag", "2c", 0.25, 0.25, 0.8283]], "relaxed_in": "r²SCAN", "starting_structure": "a calculated one from the Alexandria database"}, "values": {"plasma_frequency_eV": 5.61, "rms_fermi_velocity_1e5_m_per_s": 7.51, "resistivity_times_mean_free_path_1e-16_ohm_m2": 12.6, "lowest_plasma_frequency_eV": 5.57, "highest_plasma_frequency_eV": 5.63, "resistivity_times_mean_free_path_along_best_axis_1e-16_ohm_m2": 12.4, "resistivity_times_mean_free_path_along_worst_axis_1e-16_ohm_m2": 12.9}, "ground_state": {"method": "r²SCAN", "program": "dft", "energy_above_hull_meV_per_atom": 54, "magnetic_order": "none"}, "notes_on_the_results": {"notes": ["The plasma frequency is 5.63 eV in the ab plane and 5.57 along c, with a root mean square of 5.61. On their own k-mesh, these sums have 0.54 states per eV and atom at the Fermi level.", "The resistivity times λ is 12.4 × 10⁻¹⁶ Ω m² in the ab plane and 12.9 along c, with a harmonic mean of 12.6.", "The remaining notes are on the crystal's structure and ground state.", "The crystal lies 54 meV per atom above another structure of this formula, one from OQMD in space group Cmcm."]}, "run_times": {"this_property": ["r²SCAN single point with band energies, 2 runs (8 atoms, 256 k-points): 17 s (bands at 50 k-points) and 18 s (bands at 105 k-points) on 4 vCPUs (Intel Xeon).", "r²SCAN single point with band energies, 5 runs (8 atoms, 256 k-points): from 10 s (bands at 270 k-points) to 21 s (bands at 654 k-points) on 16 vCPUs (Intel Xeon), summing to 73 s.", "BoltzTraP2, band interpolation and Boltzmann transport, 4 runs (8 atoms, 8 bands): from 11 s (105 irreducible k-points) to 15 s (654 irreducible k-points) on 4 vCPUs (Intel Xeon), summing to 52 s.", "Together these used 25 vCPU-minutes."]}}